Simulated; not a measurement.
{"formula": "TlSrVS4", "space_group": "P2_1/m", "property": "refractive index and optical absorption", "method": {"name": "r²SCAN+rVV10 by independent particles, moved to HSE06's gap, without excitons, local fields, phonons or spin–orbit coupling", "program": "dft", "known_error": "In our tests on 54 crystals with direct gaps over 1.2 eV, it missed the refractive index measured below the gap by 3% on average, while Abbe numbers were about a quarter too high, and absorption near the edge was often only half the measured."}, "notes": ["If p, d or f levels of Tl form a band edge, spin–orbit coupling mixes them, which can brighten a weak or forbidden transition, though not one that parity forbids, and can shrink the spread between polarisations.", "The onsets share the error of HSE06's gap. We have no test on such crystals, and in our tests on other compounds of early transition metals HSE06 was usually wider than the measured gap, mostly an edge of absorption, by 0.4 to 1.0 eV.", "The remaining notes are on the crystal's structure and ground state.", "The gap in r²SCAN+rVV10 is typically 20 to 30% too narrow, by our tests."], "values": {"refractive_index_at_long_wavelengths": 2.53, "electronic_permittivity": 6.42, "refractive_index_at_589_nm": 2.82, "refractive_index_at_589_nm_by_polarisation": {"at 40° from a": 2.75, "at 22° from c": 2.82, "along b": 2.88}, "birefringence_at_long_wavelengths": 0.052, "birefringence_at_589_nm": 0.125, "abbe_number": null, "onset_of_direct_absorption_at_1_per_μm_eV": 2.62, "onset_above_band_gap_eV": 0.26, "onset_of_direct_absorption_at_10_per_μm_eV": 2.8, "direct_absorption_at_589_nm_per_μm": 0, "efficiency_of_an_ideal_solar_cell_0.5_μm_thick_by_direct_absorption_percent": 9.2}, "structure": {"cell": {"a": 6.704, "b": 6.593, "c": 8.633, "beta": 107.83}, "sites": [["Tl", "2e", 0.215, 0.25, 0.4307], ["Sr", "2e", 0.2661, 0.25, 0.9532], ["V", "2e", 0.6996, 0.25, 0.804], ["S", "2e", 0.8748, 0.25, 0.058], ["S", "2e", 0.899, 0.25, 0.6525], ["S", "4f", 0.5069, 0.0055, 0.2492]], "relaxed_in": "r²SCAN+rVV10", "starting_structure": "a calculated one from the Alexandria database"}, "ground_state": {"method": "r²SCAN+rVV10", "program": "dft", "energy_above_hull_meV_per_atom": 0, "magnetic_order": "none"}, "notes_on_the_results": {"notes": ["Every transition is moved up by 0.70 eV, which makes the least direct gap 2.39 eV, as in HSE06. The band gap in HSE06 is 2.36 eV, and without phonons nothing is absorbed between the two.", "The transition across r²SCAN+rVV10's least direct gap, at Γ, is forbidden or nearly so: its Kane energy 2|p|²/m is under 0.01 eV. The first transition at that point whose mean Kane energy is 1 eV or more lies 1.13 eV higher.", "Some polarisation reaches 1 per μm at 2.60 eV, and at 2.72 eV all of them do, a spread of 0.12 eV. The first polarisation lies at 20° from c and the last along b, 90° apart.", "Up to 9 eV, the mean ε₂, smoothed by 0.1 eV, has peaks of 6.6 at 3.3 eV, 8.9 at 4.5 eV and 7.3 at 5.9 eV.", "The mean index rises by 0.3796 from 656 to 486 nm, for an Abbe number of 4.8, which doesn't count, since the crystal absorbs at or near those wavelengths.", "Sunlight (AM1.5G) offers 8.1 mA/cm² above the band gap of 2.36 eV, of which a film 500 nm thick on a mirror, with no reflection at its front, absorbs 4.9. With only the radiative loss of a perfect absorber with that gap, a film's efficiency would be 9.2%."]}, "run_times": {"this_property": ["HSE06 single point with band energies (14 atoms, 24 k-points, bands at 5 k-points): 10 s on 16 vCPUs (AMD EPYC).", "r²SCAN+rVV10 single point with independent-particle optics (14 atoms, 54 k-points, 146 bands, k·p interpolation between the k-points): 2.4 min on 4 vCPUs (Intel Xeon).", "r²SCAN+rVV10 single point with independent-particle optics (14 atoms, 54 k-points, 1 k-point for the optics, 46 empty bands): 77 s on 4 vCPUs (Intel Xeon).", "Together these used 17 vCPU-minutes."]}}